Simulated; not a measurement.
{"material": "amorphous SiO₂/largely crystalline HfO₂ with an oxide layer of 50% Lu and 50% Nd", "family": "dipole layers between amorphous silica and largely crystalline hafnia", "design": {"dopant": "Lu", "codopant": "Nd", "share": 50}, "added_cations_1e14_per_cm2": {"Lu": 3.63, "Nd": 3.63}, "method": "Learned potentials made this structure. NEP89 quenched the two films, and PET-MAD relaxed them, and then, with every mass set to 25 u, melted the middle of the stack at 5000 K, held it at 3200 K for 4.5 ps, cooled it to 1400 K in 9 ps and then to 100 K, and relaxed it. r²SCAN in our DFT code at 500 eV (PAW, Γ point, dipole correction) then relaxed it for up to 12 steps, towards 0.12 eV/Å. Atoms tagged 0 stayed where the potentials put them, and those tagged 2 moved as one body. The undoped stacks' and crystalline oxides' values were calculated beforehand in our DFT code, with the same PAW files. A threshold shift is the vacuum step of a blank, which is the same stack with a layer of HfO₂, less this stack's. The learned potential is poor for open 4f shells, so it melted La in place of Nd, and only the DFT relaxation tells the two apart. There Nd is trivalent, with its 4f electrons held in the core, so their levels are left out of the gap.", "check_against_measurements": "This method missed its check: for six elements, differences between mean shifts were 0.32 V off, where 0.25 was allowed and predicting no change gives 0.44. That supports a large change's direction, and not its size. The other quantities are unchecked. No measured shift was compared for Lu. No measured shift was compared for Nd.", "limits": "There is no silicon channel, gate metal or fixed charge, and the layer was put at the interface by hand. The potentials have no explicit long-range electrostatics. PET-MAD's energies favour large dipoles more than r²SCAN's do, so it probably exaggerates differences between layers. The slab's free faces can set its gap. The melt's height is fixed by an assumed volume for each oxide, which the added thickness mostly repeats.", "note": "This is one small glass. Its step scatters from glass to glass by 0.6 to 1.2 V, depending on the layer, so only the mean of many is a prediction. A state's shares are as our DFT code divides it among the atoms, and another division would give other shares.", "caution": "Some of these results are doubtful; see the notes after them.", "zero_of_the_shifts": "The blank only adds HfO₂ to HfO₂, which should shift nothing, yet its vacuum step lies 0.26 ± 0.05 V from that of the stack with no layer, for an unknown cause. So the zero of these shifts is unsure by about that much, and those from the blank were mostly more negative than the measured ones.", "threshold_shift_of_all_cells_V": {"mean": -0.295, "standard_error": 0.064, "cells": 128, "mean_from_the_stack_with_no_layer": -0.03}, "r2SCAN": {"vacuum_step_hafnia_less_silica_eV": -0.979, "slab_gap_eV": 4.159, "highest_filled_state_shares": {"O": 0.9, "Si": 0.0, "Hf": 0.05, "Lu": 0.04, "Nd": 0.0}, "lowest_empty_state_shares": {"O": 0.4, "Si": 0.0, "Hf": 0.58, "Lu": 0.01, "Nd": 0.01}, "threshold_shift_V": -0.648, "largest_force_left_eV_per_angstrom": 0.084, "dopants": {"Lu": {"effective_coordination_number": 5.23, "oxygen_bond_angstrom": 2.21, "share_of_its_oxygens_on_Si": 0.38, "share_of_its_oxygens_on_Hf": 0.67}, "Nd": {"effective_coordination_number": 5.44, "oxygen_bond_angstrom": 2.398, "share_of_its_oxygens_on_Si": 0.59, "share_of_its_oxygens_on_Hf": 0.5}}, "Si_O_Si_bridges": 40, "oxygens_on_one_Si": 16, "O_O_bonds": 0}, "structure_from_the_learned_potentials": {"cell_angstrom": [10.5, 10.5, 29.0], "elements": "O O O Si O Si Si Si O O O O O O Si O Si Si O O O O O O Si O Si O O Si Si Si O Si O O O Si Si O O O O O O O O Si O O O Si O Si O O O O O O Si O Si O Si O Si O Si O Si O O O O O O O Hf O O O O O O Hf Hf Hf O Hf O Hf O O Hf O O O O O O O O O O Hf O O Hf O O O O Hf O Hf Hf O O O O Hf O Hf O O Hf O O O Hf Hf O O Hf Hf Hf Hf O Hf Hf O O Hf Lu Nd Lu O O O O O Lu O O O Lu O O O Nd Nd O Nd", "tags": "10100011111111100111100011000101010111110011101110101110000000100111000011211211212212221111122212121121122211221111222221211221111121222221222111111111111111111111", "positions_angstrom": [[6.216, 7.153, 11.401], [4.009, 0.845, 5.767], [1.379, 1.625, 11.787], [4.506, 9.771, 5.882], [3.148, 3.468, 6.234], [2.521, 4.906, 6.83], [2.938, 5.03, 9.774], [9.048, 2.981, 9.267], [3.564, 1.048, 10.586], [0.062, 6.014, 15.177], [9.268, 0.786, 12.147], [10.11, 8.6, 12.707], [3.011, 3.541, 10.411], [4.115, 9.332, 14.219], [2.473, 3.973, 13.712], [4.399, 2.02, 8.127], [7.486, 9.611, 6.073], [4.828, 1.228, 9.538], [3.312, 2.751, 12.906], [5.605, 10.258, 9.513], [0.494, 9.125, 17.33], [7.993, 0.663, 5.932], [10.472, 0.589, 6.316], [8.596, 8.468, 5.659], [2.531, 9.733, 14.172], [6.157, 4.957, 9.801], [9.773, 7.464, 6.215], [3.448, 8.718, 5.17], [9.188, 4.302, 8.344], [2.829, 2.239, 11.404], [3.411, 1.947, 6.829], [6.459, 3.664, 10.799], [0.634, 7.739, 5.325], [10.32, 1.997, 11.738], [2.069, 1.305, 7.487], [2.156, 9.397, 12.585], [1.413, 5.479, 10.158], [7.026, 7.466, 14.965], [0.832, 5.648, 11.672], [6.255, 4.039, 12.325], [2.666, 6.396, 6.122], [0.243, 10.16, 8.712], [8.837, 8.487, 9.957], [5.694, 2.327, 10.317], [9.728, 5.796, 11.847], [9.349, 5.873, 6.142], [1.848, 8.5, 15.07], [1.007, 8.45, 11.934], [0.876, 8.355, 10.322], [8.902, 1.745, 8.21], [7.967, 3.254, 10.4], [9.834, 4.478, 6.855], [3.968, 6.108, 10.509], [8.892, 1.411, 13.67], [10.293, 2.67, 10.266], [1.863, 9.152, 7.011], [10.144, 7.732, 7.791], [6.03, 9.548, 5.3], [9.42, 3.087, 6.05], [0.948, 4.583, 7.004], [9.185, 1.55, 6.61], [3.348, 5.159, 8.188], [5.57, 6.423, 10.111], [7.209, 9.273, 7.636], [2.166, 7.961, 5.896], [3.607, 5.081, 13.902], [10.21, 8.675, 9.165], [9.549, 0.511, 14.862], [1.078, 0.036, 7.372], [4.611, 9.432, 7.479], [5.838, 8.989, 8.434], [5.655, 7.423, 8.822], [5.963, 9.581, 17.961], [5.718, 3.821, 20.044], [1.75, 4.286, 23.777], [0.893, 2.714, 17.663], [5.675, 8.231, 20.034], [4.189, 0.777, 23.827], [5.223, 9.839, 15.893], [0.608, 4.516, 20.156], [1.785, 2.539, 21.821], [4.127, 6.238, 19.051], [1.749, 0.786, 23.774], [7.002, 7.78, 23.778], [9.8, 2.814, 13.132], [5.627, 4.28, 22.304], [0.378, 4.283, 22.302], [8.295, 6.029, 23.402], [9.495, 3.765, 16.004], [7.379, 2.72, 19.761], [1.805, 3.589, 15.14], [2.132, 5.994, 19.697], [8.26, 7.126, 13.922], [4.192, 4.279, 23.828], [5.626, 0.778, 22.305], [9.44, 0.782, 23.83], [7.384, 6.216, 18.876], [1.787, 9.531, 21.82], [5.757, 5.389, 17.196], [9.442, 4.281, 23.827], [1.785, 6.28, 17.632], [5.684, 6.795, 14.463], [9.758, 2.534, 22.012], [7.551, 7.174, 16.487], [7.407, 4.781, 15.077], [8.293, 9.529, 23.403], [9.763, 9.534, 22.014], [4.51, 2.529, 22.014], [9.132, 6.043, 19.784], [3.064, 1.352, 19.07], [7.037, 6.031, 21.818], [9.761, 6.031, 22.008], [2.632, 8.696, 19.138], [4.628, 4.292, 18.439], [5.665, 0.659, 20.166], [0.682, 4.758, 16.587], [8.292, 2.531, 23.405], [4.512, 9.528, 22.012], [7.038, 9.525, 21.821], [7.001, 4.283, 23.774], [1.751, 7.78, 23.771], [4.096, 10.163, 19.133], [1.788, 6.028, 21.815], [7.816, 5.083, 17.027], [7.4, 3.178, 17.743], [4.512, 6.029, 22.011], [0.376, 0.784, 22.304], [0.463, 7.289, 20.134], [8.755, 8.468, 19.55], [4.386, 7.888, 16.732], [7.212, 9.689, 19.696], [1.511, 2.548, 19.624], [9.443, 7.779, 23.824], [4.051, 3.351, 16.84], [0.379, 7.78, 22.299], [5.63, 7.778, 22.305], [3.043, 6.028, 23.4], [3.042, 2.53, 23.403], [4.192, 7.778, 23.828], [5.712, 7.234, 18.186], [3.043, 9.527, 23.402], [7.035, 2.529, 21.822], [6.999, 0.78, 23.774], [2.407, 8.236, 17.114], [0.292, 9.325, 19.425], [4.162, 7.123, 13.006], [9.189, 4.848, 13.991], [3.442, 10.175, 17.149], [4.961, 1.219, 15.585], [1.622, 6.945, 12.299], [6.915, 9.115, 15.018], [2.108, 0.634, 14.748], [8.398, 7.539, 11.74], [8.586, 4.146, 20.151], [7.508, 1.954, 14.203], [9.699, 5.52, 17.915], [2.848, 1.713, 16.452], [0.456, 0.878, 20.142], [1.298, 4.437, 12.649], [8.218, 0.9, 19.096], [9.171, 1.729, 16.927], [9.93, 8.537, 15.182], [2.876, 4.109, 19.438], [5.627, 3.411, 14.548]]}, "structure_after_r2SCAN": {"cell_angstrom": [10.5, 10.5, 29.0], "elements": "O O O Si O Si Si Si O O O O O O Si O Si Si O O O O O O Si O Si O O Si Si Si O Si O O O Si Si O O O O O O O O Si O O O Si O Si O O O O O O Si O Si O Si O Si O Si O Si O O O O O O O Hf O O O O O O Hf Hf Hf O Hf O Hf O O Hf O O O O O O O O O O Hf O O Hf O O O O Hf O Hf Hf O O O O Hf O Hf O O Hf O O O Hf Hf O O Hf Hf Hf Hf O Hf Hf O O Hf Lu Nd Lu O O O O O Lu O O O Lu O O O Nd Nd O Nd", "tags": "10100011111111100111100011000101010111110011101110101110000000100111000011211211212212221111122212121121122211221111222221211221111121222221222111111111111111111111", "positions_angstrom": [[6.316, 7.086, 11.34], [4.009, 0.845, 5.767], [1.534, 1.567, 11.671], [4.506, 9.771, 5.882], [3.148, 3.468, 6.234], [2.521, 4.906, 6.83], [3.031, 4.977, 9.759], [9.12, 2.974, 9.263], [3.769, 1.023, 10.608], [0.296, 5.964, 14.939], [9.43, 0.692, 11.953], [10.271, 8.544, 12.577], [3.163, 3.492, 10.367], [4.307, 9.25, 13.914], [2.644, 3.955, 13.6], [4.399, 2.02, 8.127], [7.486, 9.611, 6.073], [4.938, 1.218, 9.486], [3.475, 2.719, 12.846], [5.67, 10.237, 9.498], [0.718, 9.044, 17.007], [7.993, 0.663, 5.932], [10.472, 0.589, 6.316], [8.596, 8.468, 5.659], [2.723, 9.668, 13.885], [6.289, 4.938, 9.67], [9.773, 7.464, 6.215], [3.448, 8.718, 5.17], [9.188, 4.302, 8.344], [2.983, 2.201, 11.365], [3.411, 1.947, 6.829], [6.565, 3.652, 10.694], [0.634, 7.739, 5.325], [10.48, 1.914, 11.599], [2.069, 1.305, 7.487], [2.327, 9.351, 12.306], [1.5, 5.396, 10.076], [7.253, 7.382, 14.754], [0.959, 5.588, 11.585], [6.203, 4.017, 12.182], [2.666, 6.396, 6.122], [0.243, 10.16, 8.712], [8.854, 8.53, 9.921], [5.922, 2.303, 10.109], [9.86, 5.731, 11.707], [9.349, 5.873, 6.142], [2.049, 8.417, 14.759], [1.149, 8.379, 11.777], [0.934, 8.246, 10.182], [8.902, 1.745, 8.21], [8.132, 3.304, 10.475], [9.834, 4.478, 6.855], [4.079, 6.031, 10.498], [9.029, 1.29, 13.475], [10.435, 2.63, 10.15], [1.863, 9.152, 7.011], [10.144, 7.732, 7.791], [6.03, 9.548, 5.3], [9.42, 3.087, 6.05], [0.948, 4.583, 7.004], [9.185, 1.55, 6.61], [3.348, 5.159, 8.188], [5.662, 6.367, 10.054], [7.209, 9.273, 7.636], [2.166, 7.961, 5.896], [3.746, 5.078, 13.8], [10.224, 8.674, 9.136], [9.691, 0.392, 14.673], [1.078, 0.036, 7.372], [4.611, 9.432, 7.479], [5.838, 8.989, 8.434], [5.655, 7.423, 8.822], [6.198, 9.479, 17.624], [6.004, 3.681, 19.71], [2.101, 4.146, 23.421], [1.096, 2.526, 17.372], [5.976, 8.112, 19.697], [4.54, 0.636, 23.47], [5.46, 9.742, 15.56], [0.918, 4.355, 19.831], [2.136, 2.399, 21.464], [4.393, 6.098, 18.749], [2.1, 0.646, 23.417], [7.353, 7.64, 23.421], [9.959, 2.697, 12.999], [5.978, 4.14, 21.947], [0.729, 4.142, 21.945], [8.646, 5.889, 23.045], [9.701, 3.717, 15.776], [7.645, 2.548, 19.399], [1.995, 3.499, 15.003], [2.412, 5.857, 19.348], [8.502, 6.994, 13.768], [4.543, 4.138, 23.471], [5.977, 0.638, 21.948], [9.79, 0.641, 23.473], [7.587, 6.053, 18.602], [2.138, 9.39, 21.463], [5.992, 5.283, 16.87], [9.793, 4.14, 23.471], [2.038, 6.212, 17.316], [5.899, 6.779, 14.249], [10.109, 2.393, 21.655], [7.783, 7.077, 16.268], [7.589, 4.679, 14.829], [8.644, 9.388, 23.046], [10.114, 9.394, 21.657], [4.861, 2.388, 21.658], [9.342, 5.931, 19.499], [3.393, 1.284, 18.694], [7.388, 5.891, 21.462], [10.112, 5.891, 21.652], [2.894, 8.627, 18.796], [4.918, 4.148, 18.1], [5.995, 0.55, 19.811], [0.886, 4.72, 16.343], [8.643, 2.39, 23.048], [4.862, 9.387, 21.655], [7.389, 9.385, 21.464], [7.352, 4.142, 23.418], [2.102, 7.639, 23.415], [4.367, 10.06, 18.769], [2.138, 5.887, 21.459], [8.046, 4.942, 16.771], [7.592, 3.017, 17.399], [4.863, 5.888, 21.655], [0.726, 0.644, 21.948], [0.749, 7.162, 19.8], [9.008, 8.304, 19.197], [4.6, 7.782, 16.436], [7.492, 9.558, 19.326], [1.797, 2.416, 19.289], [9.794, 7.639, 23.468], [4.379, 3.227, 16.468], [0.729, 7.64, 21.943], [5.981, 7.638, 21.948], [3.393, 5.888, 23.043], [3.392, 2.39, 23.046], [4.542, 7.638, 23.472], [5.953, 7.104, 17.863], [3.394, 9.387, 23.045], [7.386, 2.389, 21.465], [7.349, 0.639, 23.418], [2.644, 8.153, 16.786], [0.53, 9.195, 19.097], [4.302, 7.042, 12.862], [9.382, 4.757, 13.791], [3.681, 10.069, 16.804], [5.168, 1.101, 15.257], [1.769, 6.888, 12.172], [7.207, 9.036, 14.766], [2.305, 0.56, 14.475], [8.51, 7.461, 11.644], [8.87, 3.972, 19.75], [7.638, 1.844, 13.954], [9.933, 5.456, 17.652], [3.081, 1.625, 16.168], [0.792, 0.726, 19.81], [1.432, 4.38, 12.56], [8.549, 0.741, 18.712], [9.476, 1.639, 16.652], [10.127, 8.422, 14.966], [3.118, 3.983, 18.961], [5.817, 3.3, 14.382]]}, "notes_on_the_results": {"known_limit": "Where our DFT code holds a lanthanide's 4f shell in the core, it uses pslibrary's PAW files with an added f projector. That projector was set by agreement with VASP, so a repeat in VASP isn't wholly independent. "}, "run_times": ["melt and quench of 2 cells with the learned potential PET-MAD, 64 runs (164 atoms): 2,451 to 6,297 s each on 4 vCPUs (AMD EPYC, Intel Xeon).", "r²SCAN relaxation in our DFT code, 128 runs (164 atoms): 128 to 1,250 s each on 16 vCPUs (AMD EPYC, Intel Xeon).", "HSE06 single point in our DFT code, 4 runs (164 atoms): 422 to 1,020 s each on 16 vCPUs (AMD EPYC, Intel Xeon)."]}